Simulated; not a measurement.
{"formula": "Na4UO2(CO3)3", "space_group": "P-3c1", "property": "effective masses", "method": {"name": "r²SCAN without spin–orbit coupling or phonons, as the bare bands' conductivity masses, averaged over each edge's carriers at 300 K", "program": "The DFT code and BoltzTraP2 26.3.1"}, "notes": ["A carrier's mass is the harmonic mean over directions.", "The distance to the next band is the least at one k-point, among the states within 0.1 eV of the edge.", "A density-of-states mass gives the effective density of states at 300 K, and can lie under the conductivity mass where a band isn't parabolic.", "Values are capped at 50 mₑ. A heavier mass is only rough, and the interpolation's noise can make it far too light.", "In reality an actinide's 5f bands are much changed by spin–orbit coupling and by correlation, which are left out, so the figures for any edge that is made of them are only a rough guide.", "The remaining notes are on the crystal's structure and ground state.", "Where empty 5f levels set the gap, that in r²SCAN can be far narrower than a hybrid functional's, and we haven't tested it against measurement.", "With spin–orbit coupling a gap in r²SCAN is usually too narrow, so it needn't be nearer the real one than the gap without."], "caution": "Some of these results are doubtful; see the notes after them.", "values": {"electron_mass_mₑ": "over 50", "electron_masses_by_direction_mₑ": {"in the ab plane": "over 50", "along c": "over 50"}, "electron_density_of_states_mass_mₑ": "over 50", "conduction_bottom_at": "K", "distance_to_the_next_conduction_band_eV": 0.0, "hole_mass_mₑ": "over 50", "hole_masses_by_direction_mₑ": {"in the ab plane": 44, "along c": "over 50"}, "hole_density_of_states_mass_mₑ": 35, "effective_density_of_valence_states_at_300_K_per_cm3": 5.1e+21, "valence_top_at": "K", "distance_to_the_next_valence_band_eV": 0.0}, "structure": {"cell": {"a": 9.31, "c": 12.814}, "sites": [["Na", "2a", 0, 0, 0.25], ["Na", "2b", 0, 0, 0], ["Na", "12g", 0.1277, 0.4359, 0.1248], ["U", "4d", "1/3", "2/3", 0.3702], ["C", "12g", 0.0749, 0.3275, 0.8717], ["O", "4d", "1/3", "2/3", 0.0131], ["O", "4d", "1/3", "2/3", 0.2272], ["O", "12g", 0.036, 0.2142, 0.6224], ["O", "12g", 0.0453, 0.4493, 0.8821], ["O", "12g", 0.1443, 0.3749, 0.3558]], "relaxed_in": "r²SCAN", "starting_structure": "a measured one from the Crystallography Open Database"}, "ground_state": {"method": "r²SCAN", "program": "dft", "energy_above_hull_meV_per_atom": 0, "magnetic_order": "none"}, "notes_on_the_results": {"notes": ["Electrons, whose edge lies at K: 4200 mₑ in the ab plane and 5400 along c, with a harmonic mean of 4500. Their density-of-states mass, with all bands and valleys, is 63 mₑ. At the edge's own wavevector, the next band lies 0.01 eV higher. Among the states within 0.1 eV of the edge, that vertical distance falls to zero.", "Holes, whose edge lies at K: 43.9 mₑ in the ab plane and 620 along c, with a harmonic mean of 64. Their density-of-states mass, with all bands and valleys, is 34.5 mₑ. Four bands meet at the edge, to within 5 meV.", "The remaining notes are on the crystal's structure and ground state.", "The ground state's band edges weren't searched for again with spin–orbit coupling, so its gap with that may be too wide."], "on_the_method": {"known_error": "We have no test on bands as narrow as its electrons' and holes', whose masses depend strongly on the functional, and whose real carriers often hop as small polarons."}}, "run_times": {"this_property": ["r²SCAN single point with band energies, 5 runs (76 atoms, 18 k-points): from 12 s (bands at 14 k-points) to 4.5 min (bands at 320 k-points) on 16 vCPUs, summing to 8.9 min.", "BoltzTraP2, band interpolation and Boltzmann transport (76 atoms, 26 bands, 14 irreducible k-points): 4 s on 4 vCPUs (AMD EPYC).", "Together these used 2.4 vCPU-hours."]}}